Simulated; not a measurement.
{"formula": "La9ScMg2", "space_group": "P4/mmm", "property": "Bader charges", "method": {"name": "r²SCAN, with Bader's analysis of the density", "program": "our DFT code", "known_error": "In our tests on over 100 crystals, our DFT code's and VASP's mean charges of an element differed by 0.01 e in the median, and by about 0.3 e at most, in perchlorates, where our DFT code's match a calculation with all the electrons."}, "notes": ["Sites are numbered by element in the order of the structure's list, and are given only where an element's atoms differ by 0.05 e or more.", "A Bader charge is not an oxidation state: in a salt it's usually smaller, and in an alloy it also counts how the atoms share the space.", "Our own script averages the atoms' charges, and gives any maximum of the density on a bond between two like atoms of a non-metal or metalloid to those atoms."], "caution": "Some of these results are doubtful; see the notes after them.", "values": {"mean_charges_e": null}, "structure": {"cell": {"a": 5.131, "c": 15.445}, "sites": [["La", "1a", 0, 0, 0], ["La", "2e", 0, 0.5, 0.5], ["La", "2g", 0, 0, 0.3341], ["La", "4i", 0, 0.5, 0.1649], ["Sc", "1c", 0.5, 0.5, 0], ["Mg", "2h", 0.5, 0.5, 0.334]], "relaxed_in": "r²SCAN", "starting_structure": "a calculated one from the Alexandria database"}, "ground_state": {"method": "r²SCAN", "program": "our DFT code", "energy_above_hull_meV_per_atom": 46, "magnetic_order": "antiferromagnetic"}, "notes_on_the_results": {"notes": ["A run for this analysis departs from the ground state's: a moment differs by 0.18 μB. So one of the two isn't converged, or they are in different states. For that reason its figures, which follow, don't count as the crystal's values.", "Bader charges, in e, as each element's mean: La +0.12, Sc +0.05 and Mg −0.54.", "Where an element's atoms differ, their charges by site are: La1 +0.02, La2 +0.18, La3 +0.18 and La4 +0.08.", "The atoms' regions have mean volumes, in Å³, of: La 35.3, Sc 28.2 and Mg 30.2.", "The remaining notes are on the crystal's structure and ground state.", "DFT often gives a metal weak moments that the real one lacks, so this one's may not be real."]}, "run_times": {"this_property": ["Our DFT code, r²SCAN single point with Bader charges, 2 runs (24 atoms, 128 k-points, spin-polarised): 2.8 to 4.2 min each on 16 vCPUs (AMD EPYC)."]}}